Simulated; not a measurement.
{"formula": "Cu2ZnSiS4", "space_group": "Pc", "property": "electronic permittivity and Born charges", "method": {"name": "HSE06 perturbation theory, with the ions held, on the structure from r²SCAN", "program": "dft", "known_error": "In our tests of HSE06 on 19 crystals without moments, the electronic permittivity was typically 2% from the measured one, and at worst 35% too low."}, "notes": ["The indices and the reflectance, at normal incidence, hold well below the gap and above the vibrations, and the polarisability is by Clausius and Mossotti's relation. A single permittivity is a mean over directions, and the single index and the reflectance follow from the mean electronic permittivity. The principal indices are listed lowest first, and the birefringence is their spread.", "Tensors have x along a and y in the plane of a and b, and a Born tensor is that of the atom at its site's listed position, with a row for each direction of the field. An element's sites are numbered in the structure's order.", "The structure's stability wasn't tested in HSE06.", "The remaining notes are on the crystal's structure and ground state.", "r²SCAN puts Cu's and Ag's filled d levels too high, so such a compound's gap is typically 0.6 to 1.1 eV too narrow, and can close."], "values": {"electronic_permittivity": 6.01, "refractive_index": 2.45, "principal_refractive_indices": [2.436, 2.436, 2.48], "birefringence": 0.044, "reflectance_below_the_gap": 0.177, "electronic_polarisability_Å3_per_formula_unit": 21.4, "electronic_permittivity_tensor": [[6.15, 0, -0.01], [0, 5.93, 0], [-0.01, 0, 5.93]], "born_charges_e": [{"site": "Cu1", "mean": 0.71, "tensor": [[0.73, -0.02, -0.03], [-0.05, 0.59, -0.02], [0, -0.04, 0.81]]}, {"site": "Cu2", "mean": 0.68, "tensor": [[0.69, -0.02, 0.03], [-0.02, 0.73, -0.02], [-0.02, -0.08, 0.61]]}, {"site": "Zn", "mean": 2.09, "tensor": [[2.15, -0.1, 0.13], [0.02, 2.18, 0.16], [-0.14, -0.08, 1.94]]}, {"site": "Si", "mean": 2.89, "tensor": [[3.02, -0.02, -0.02], [-0.07, 2.71, 0.03], [0.06, -0.04, 2.94]]}, {"site": "S1", "mean": -1.6, "tensor": [[-2.38, 0.17, -0.33], [0.11, -1.09, 0.16], [-0.26, 0.2, -1.33]]}, {"site": "S2", "mean": -1.61, "tensor": [[-1.84, -0.15, 0.4], [-0.21, -1.14, 0.39], [0.45, 0.42, -1.84]]}, {"site": "S3", "mean": -1.56, "tensor": [[-1.21, -0.22, 0.11], [-0.25, -2.2, -0.34], [0.15, -0.27, -1.28]]}, {"site": "S4", "mean": -1.6, "tensor": [[-1.18, 0, -0.29], [-0.01, -1.78, -0.47], [-0.24, -0.59, -1.84]]}]}, "structure": {"cell": {"a": 6.111, "b": 6.368, "c": 9.575, "beta": 129.64}, "sites": [["Cu", "2a", 0, 0.154, 0], ["Cu", "2a", 0.2452, 0.3287, 0.7503], ["Zn", "2a", 0.7465, 0.3254, 0.2463], ["Si", "2a", 0.5031, 0.1733, 0.4987], ["S", "2a", 0.1562, 0.1751, 0.503], ["S", "2a", 0.376, 0.3298, 0.2584], ["S", "2a", 0.6206, 0.1424, 0.9944], ["S", "2a", 0.8623, 0.3262, 0.7395]], "relaxed_in": "r²SCAN", "starting_structure": "a calculated one from the Materials Project"}, "ground_state": {"method": "r²SCAN", "program": "dft", "energy_above_hull_meV_per_atom": 0, "magnetic_order": "none"}, "notes_on_the_results": {"notes": ["The field's k-mesh was a little too coarse. So the response is corrected by two thirds of the change that r²SCAN shows from that mesh to a converged one, since HSE06's electronic permittivity changed by about that share in our tests. Uncorrected, its mean is 5.90."]}, "run_times": {"this_property": ["HSE06 single point (16 atoms, 3×3×3 k-mesh): 50 s on 16 vCPUs (AMD EPYC).", "HSE06 DFPT permittivity and Born charges with their ground state (16 atoms, 3×3×3 k-mesh): 13 min on 16 vCPUs (Intel Xeon).", "r²SCAN DFPT permittivity and Born charges with their ground state (16 atoms, 3×3×3 k-mesh): 41 s on 16 vCPUs (AMD EPYC).", "r²SCAN DFPT permittivity and Born charges with their ground state (16 atoms, 54 k-points, 360-point k-mesh for the field's response in a reduced basis): 2.1 min on one H100 GPU.", "Together these used 3.9 vCPU-hours and 2.1 min of an H100."]}}